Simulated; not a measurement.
{"formula": "C3H9Cl2N5", "space_group": "P-1", "property": "refractive index and optical absorption", "method": {"name": "r²SCAN+rVV10 by independent particles, moved to HSE06's gap, without excitons, local fields, phonons or spin–orbit coupling", "program": "dft", "known_error": "In our tests on three crystals of molecules or rare-gas atoms the refractive index was 6 to 9% too high, partly because their relaxed cells are denser than the measured ones."}, "notes": ["Local fields, which are strong in a molecule or a molecular ion, would lower the index most along its bonds, and can halve the birefringence.", "The onsets rest on HSE06's gap, which is too narrow in such crystals, and leave out excitons, which lower a real edge and so take back much of that error, or reverse it. In our two tests, that gap lay 0.3 and 0.4 eV above the measured edge of absorption.", "Coordinates of k are in the reciprocal axes of the conventional cell.", "The remaining notes are on the crystal's structure and ground state.", "In a crystal of molecules, the gap in r²SCAN+rVV10 was typically 35 to 45% narrower than by G₀W₀ in our tests."], "values": {"refractive_index_at_long_wavelengths": 1.7, "electronic_permittivity": 2.9, "refractive_index_at_589_nm": 1.74, "refractive_index_at_589_nm_by_polarisation": {"at 34° from c": 1.57, "at 9° from b": 1.76, "at 38° from a": 1.86}, "birefringence_at_long_wavelengths": 0.262, "birefringence_at_589_nm": 0.292, "abbe_number": 31, "onset_of_direct_absorption_at_1_per_μm_eV": 5.04, "onset_above_band_gap_eV": 0.04, "onset_of_direct_absorption_at_10_per_μm_eV": 5.05, "direct_absorption_at_589_nm_per_μm": 0, "efficiency_of_an_ideal_solar_cell_0.5_μm_thick_by_direct_absorption_percent": 0.0}, "structure": {"cell": {"a": 5.133, "b": 6.851, "c": 11.676, "alpha": 75.16, "beta": 81.67, "gamma": 88.23}, "sites": [["C", "2i", 0.045, 0.2813, 0.3688], ["C", "2i", 0.2257, 0.1868, 0.2985], ["C", "2i", 0.4104, 0.3344, 0.2385], ["H", "2i", -0.0072, 0.5893, 0.3547], ["H", "2i", 0.1344, 0.8401, 0.928], ["H", "2i", 0.2192, 0.0321, 0.2943], ["H", "2i", 0.2392, 0.9309, 0.5637], ["H", "2i", 0.2945, 0.7138, 0.5134], ["H", "2i", 0.2863, 0.5475, 0.892], ["H", "2i", 0.3181, 0.9813, 0.8041], ["H", "2i", 0.4658, 0.8622, 0.9273], ["H", "2i", 0.4775, 0.6118, 0.2737], ["N", "2i", 0.1271, 0.4736, 0.3552], ["N", "2i", 0.1748, 0.7941, 0.5606], ["N", "2i", 0.32, 0.8527, 0.8749], ["N", "2i", 0.3405, 0.5132, 0.2639], ["N", "2i", 0.3545, 0.6784, 0.8301], ["Cl", "2i", 0.2247, 0.2325, 0.9728], ["Cl", "2i", 0.3139, 0.2045, 0.6404]], "relaxed_in": "r²SCAN+rVV10", "starting_structure": "a measured one from the Crystallography Open Database"}, "ground_state": {"method": "r²SCAN+rVV10", "program": "dft", "energy_above_hull_meV_per_atom": 206, "magnetic_order": "none"}, "notes_on_the_results": {"notes": ["Every transition is moved up by 0.84 eV, which makes the least direct gap 5.04 eV, as in HSE06. The band gap in HSE06 is 5.00 eV, and without phonons nothing is absorbed between the two.", "The transition across r²SCAN+rVV10's least direct gap, at a point near k = (0.49, 0.22, 0.28), is allowed: its Kane energy 2|p|²/m is 1.90 eV, as a mean over polarisations.", "Some polarisation reaches 1 per μm at 5.04 eV, and at 5.35 eV all of them do, a spread of 0.31 eV. The first polarisation lies at 36° from a and the last at 28° from c, 90° apart.", "Up to 12 eV, the mean ε₂, smoothed by 0.1 eV, has peaks of 3.5 at 5.6 eV and 3.1 at 11.4 eV."]}, "run_times": {"this_property": ["HSE06 single point with band energies (38 atoms, 18 k-points, bands at 7 k-points): 21 s on 16 vCPUs (AMD EPYC).", "r²SCAN+rVV10 single point with independent-particle optics (38 atoms, 48 k-points, 24-point k-mesh for the optics, 154 bands, k·p interpolation between the k-points): 21 s on 16 vCPUs (AMD EPYC).", "r²SCAN+rVV10 single point with independent-particle optics (38 atoms, 48 k-points, 1 k-point for the optics, 59 empty bands): 15 s on 16 vCPUs (AMD EPYC).", "Together these used 15 vCPU-minutes."]}}